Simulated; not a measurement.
{"formula": "YMgB", "space_group": "Cmcm", "property": "plasma frequency and Fermi velocity", "method": {"name": "r²SCAN", "program": "The DFT code and BoltzTraP2 26.3.1", "known_error": "In our tests on 28 metals, its plasma frequencies missed the measured ones by 13% in the median and were mostly too high, most of all in the magnets Fe and FeSn, at 1.7 and 2.6 times the measured."}, "notes": ["BoltzTraP2 interpolated the bands from 318 irreducible k-points. The sums over the Fermi surface are at 300 K, without spin–orbit coupling. The plasma frequency is Drude's, unscreened. All electrons are taken to have one mean free path λ, which isn't calculated. Correlations that make electrons heavier are left out."], "structure": {"cell": {"a": 3.581, "b": 20.126, "c": 3.222}, "sites": [["Y", "4c", 0, 0.0801, 0.25], ["Mg", "4c", 0, 0.2968, 0.25], ["B", "4c", 0, 0.4849, 0.25]], "relaxed_in": "r²SCAN", "starting_structure": "a calculated one from the Alexandria database"}, "values": {"plasma_frequency_eV": 4.59, "rms_fermi_velocity_1e5_m_per_s": 5.53, "resistivity_times_mean_free_path_1e-16_ohm_m2": 14.1, "lowest_plasma_frequency_eV": 3.68, "highest_plasma_frequency_eV": 5.8, "resistivity_times_mean_free_path_along_best_axis_1e-16_ohm_m2": 9.11, "resistivity_times_mean_free_path_along_worst_axis_1e-16_ohm_m2": 21.3}, "ground_state": {"method": "r²SCAN", "program": "dft", "energy_above_hull_meV_per_atom": 34, "magnetic_order": "none"}, "notes_on_the_results": {"notes": ["The plasma frequency is 5.80 eV along c, 3.98 along a and 3.68 along b, with a root mean square of 4.59. On their own k-mesh, these sums have 0.51 states per eV and atom at the Fermi level.", "The resistivity times λ is 9.11 × 10⁻¹⁶ Ω m² along c, 17.7 along a and 21.3 along b, with a harmonic mean of 14.1."]}, "run_times": {"this_property": ["r²SCAN single point with band energies (6 atoms, 384 k-points, bands at 128 k-points): 15 s on 4 vCPUs (AMD EPYC).", "r²SCAN single point with band energies, 2 runs (6 atoms, 384 k-points): 7 s (bands at 318 k-points) and 7 s (bands at 320 k-points) on 16 vCPUs (AMD EPYC).", "BoltzTraP2, band interpolation and Boltzmann transport, 2 runs (6 atoms, 4 bands): 5 s (128 irreducible k-points) and 6 s (318 irreducible k-points) on 4 vCPUs (AMD EPYC).", "Together these used 5.5 vCPU-minutes."]}}